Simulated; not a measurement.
{"series": "Crystals of Si and Zr", "what_changes": "the composition, and with it the structure", "about": "These values are gathered from the members' own records, and the series may have further members that aren't given here. A pair of members is compared in the methods that have both. The methods disagree on it if two put it in opposite orders, each by more than any stated margin, and it's otherwise too close to tell if one is within that margin. Signs are counted likewise. A percentage is null where the mean size is within the margin. Agreement between methods doesn't show that they're right.", "quantities": [{"quantity": "the static energy of formation from the elements, in eV an atom", "methods_and_checks": ["Plane-wave PAW DFT, with no Hubbard U or spin–orbit coupling. rev-vdW-DF2 made the structures, and the other functionals are single points on those. Each energy had a search for lower electronic states, and is extrapolated to no smearing. optB88-vdW is close kin to rev-vdW-DF2, so their agreement shows little, and RPBE has no dispersion, which leaves layered and molecular crystals strained or unbound. Against 26 measured enthalpies of formation of silicides and aluminides, the mean absolute error was 0.032 eV an atom (5.9% of the mean size) in rev-vdW-DF2, 0.046 (8.6%) in r²SCAN+rVV10, 0.049 (9.1%) in optB88-vdW and 0.026 (4.8%) in RPBE. In rev-vdW-DF2, 226 differences between them of over 0.1 eV an atom (0.29 on average) were 15% off, and 100% had the right sign. So rev-vdW-DF2 met our pass mark (0.07 eV an atom and 15%, with differences under 50% off and 85% right in sign). Other solids weren't checked."], "members": [{"member": "ZrSi2 in Cmcm (63)", "rev-vdW-DF2": -0.658, "r²SCAN+rVV10": -0.69, "optB88-vdW": -0.581, "RPBE": -0.632}, {"member": "ZrSi in Cmcm (63)", "rev-vdW-DF2": -0.934, "r²SCAN+rVV10": -1.012, "optB88-vdW": -0.865, "RPBE": -0.919}, {"member": "Zr5Si4 in P4_12_12 (92)", "rev-vdW-DF2": -0.908, "r²SCAN+rVV10": -0.98, "optB88-vdW": -0.852, "RPBE": -0.894}, {"member": "Zr5Si3 in P6_3/mcm (193)", "rev-vdW-DF2": -0.823, "r²SCAN+rVV10": -0.892, "optB88-vdW": -0.773, "RPBE": -0.814}, {"member": "Zr2Si in I4/mcm (140)", "rev-vdW-DF2": -0.782, "r²SCAN+rVV10": -0.855, "optB88-vdW": -0.733, "RPBE": -0.774}, {"member": "Zr3Si in P4_2/n (86)", "rev-vdW-DF2": -0.572, "r²SCAN+rVV10": -0.618, "optB88-vdW": -0.541, "RPBE": -0.565}], "agreement": {"margin": 0.01, "all methods": {"on_each_member's_sign": {"agree": 6, "disagree": 0}, "on_each_pair's_order": {"agree": 15, "disagree": 0}}, "r²SCAN+rVV10 against rev-vdW-DF2": {"on_each_member's_sign": {"agree": 6, "disagree": 0}, "on_each_pair's_order": {"agree": 15, "disagree": 0}, "mean_difference": -0.0617, "mean_absolute_difference_as_percent_of_the_mean_size": 7.9, "mean_absolute_difference_in_changes_between_members_as_percent_of_their_mean_size": 12.1}, "optB88-vdW against rev-vdW-DF2": {"on_each_member's_sign": {"agree": 6, "disagree": 0}, "on_each_pair's_order": {"agree": 15, "disagree": 0}, "mean_difference": 0.0553, "mean_absolute_difference_as_percent_of_the_mean_size": 7.1, "mean_absolute_difference_in_changes_between_members_as_percent_of_their_mean_size": 11.4}, "RPBE against rev-vdW-DF2": {"on_each_member's_sign": {"agree": 6, "disagree": 0}, "on_each_pair's_order": {"agree": 15, "disagree": 0}, "mean_difference": 0.0132, "mean_absolute_difference_as_percent_of_the_mean_size": 1.7, "mean_absolute_difference_in_changes_between_members_as_percent_of_their_mean_size": 4.7}}}]}